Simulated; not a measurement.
{"fragment": "CHCCHC", "formula": "C4H2", "face": "Ir(211)", "about": "Part of a network of reactions for the thermal atomic layer deposition of Ir on itself. The slab was cut from the crystal at rev-vdW-DF2's lattice (a = 3.859 Å), and is 8.5 Å thick, with its lowest 50% of atoms held. It has (111) terraces three atoms wide, between (100) steps. In rev-vdW-DF2's tests of this slab with Cl, CO and an adatom, a finer k-mesh than the energies' moved an energy of adsorption by up to 0.008 eV (0.4%), a wider cell (where the site was the same) by 0.009 eV (0.5%), and more held layers by 0.02 eV (1.2%), where the percentages are of those energies' mean size.", "method": "Plane-wave PAW DFT. rev-vdW-DF2 made the structures and vibrations, from starts that learned potentials proposed, and r²SCAN+rVV10, optB88-vdW and RPBE are single points on those structures. optB88-vdW is close kin to rev-vdW-DF2, so their agreement shows little, and RPBE has no dispersion, so it binds large fragments too weakly. A star marks what is adsorbed. Each fragment is alone in its cell on a clean face, where a film that grows is crowded and rough. Energies are electronic, with no zero-point energy unless they say so. The slab is Ir72, with its lowest 36 atoms held, in a cell of 1.09 nm² by 25 Å, with a dipole correction. Its k-mesh is 2×2 shifted for structures and 3×3 shifted for energies, which are extrapolated from a Gaussian smearing of 0.2 eV. Each energy had a search for lower electronic states. rev-vdW-DF2's also tested for a magnet, and the other methods have spin only where it found one. Free molecules and solids were relaxed in rev-vdW-DF2 too, in cells and meshes of their own, and each method has one cutoff for them and the slab. Atoms count as bonded within 1.22 times the sum of their covalent radii plus 0.1 Å, and hollows of different stacking aren't told apart. Wavenumbers are with the slab held still, so by the reduced mass the stretch of a bond to one of its atoms is too low, by up to about half where that atom is much the lighter.", "search": "The learned potential PET-MAD relaxed 112 starts, which were made by docking it at random sites. It then tried 64 changes to the lowest. Another learned potential relaxed 144 more starts. DFT relaxed 5 of the proposed structures.", "known_errors": ["Against 9 binding energies of H, O and small molecules on Ru, Rh and Ir, derived from measurements, the mean absolute error was 0.33 eV (29% of the mean size) in rev-vdW-DF2, 0.49 (43%) in r²SCAN+rVV10, 0.33 (29%) in optB88-vdW and 0.29 (25%) in RPBE. In rev-vdW-DF2, all of them were too strong. RPBE's error is mostly that of NH₃ and two alkanes, which it binds too weakly or not at all. In rev-vdW-DF2, 7 differences between them of over 0.2 eV (0.61 on average) were 25% off, and 100% had the right sign. So rev-vdW-DF2 missed our pass mark (0.2 eV and 25%, with differences under 50% off and 85% right in sign). Trends between faces are barely tested. No measured case had a halogen, a precursor or a large ligand, or was on Mo or a compound.", "A random 75 early fragments were searched again, about three times as hard and from another seed. In rev-vdW-DF2 that found a state over 0.1 eV lower (3% of a mean formation energy) in 6 of them, by at most 0.8 eV. The larger ones among them had had about 50 to 65 starts on PET-MAD, where later ones have 112."], "first_starts_that_became_something_else_on_PET-MAD": {"CHCCCH*": 1, "cyclo[C(CH)CCH]*": 1}, "formation_energy_eV": {"reaction": "4 CH4(g) → CHCCHC* + 7 H2(g)", "rev-vdW-DF2": 3.96, "r²SCAN+rVV10": 4.26, "optB88-vdW": 4.17, "RPBE": 5.44, "range": "1.48 eV, 33% of their mean size (0.30 eV without RPBE)", "signs": "agree"}, "in_rev-vdW-DF2": {"bonded": "C to 3 Ir; C to 1 Ir (×2); C to 2 Ir", "bonds_to_the_slab_Å": {"C1–Ir(s)": [1.99, 2.05, 2.15], "C2–Ir(s)": [2.23], "C4–Ir(s)": [2.04], "C5–Ir(s)": [2.07, 2.14]}, "own_bonds_Å": {"C1–C2": 1.44, "C2–H3": 1.1, "C2–C4": 1.46, "C4–C5": 1.44, "C5–H6": 1.1}, "bader_charge_e": -0.7, "bader_charges_e": {"C1": -0.38, "C2": -0.06, "H3": 0.07, "C4": -0.15, "C5": -0.26, "H6": 0.06}, "work_function_eV": {"clean": 5.53, "with_it": 5.11}, "d_band_centre_of_the_bonded_atoms_when_clean_eV": -2.08, "largest_move_of_a_slab_atom_Å": 0.14, "wavenumbers_cm-1": "254 283 323 421 433 446 522 591 637 777 844 994 1088 1131 1207 1279 2946 3029", "poses_and_their_eV_above_it_on_the_structures_mesh": [["C to 3 Ir; C to 1 Ir (×2); C to 2 Ir", 0.0], ["C to 3 Ir; C to 1 Ir; C to 2 Ir", 0.12], ["C to 3 Ir; C to 2 Ir (×2)", 0.12], ["C to 2 Ir (×3); C to 1 Ir", 0.24], ["C to 2 Ir (×3)", 0.47]], "structure_Å": "C1 0.00 0.00 0.79; C2 -1.33 -0.26 1.29; H3 -1.70 0.23 2.20; C4 -2.16 -1.24 0.61; C5 -3.36 -1.83 1.13; H6 -3.51 -1.80 2.22; Ir(s) 0.91 -1.04 -0.63; Ir(s) -1.36 0.82 -0.65; Ir(s) 1.15 1.52 0.05; Ir(s) -1.63 -1.83 -1.26; Ir(s) -5.13 -1.87 0.05; Ir(s) -3.10 -3.66 0.06"}, "run_times": ["a search for a fragment's poses with the learned potential PET-MAD (78 atoms): 685 s on 16 vCPUs (Intel Xeon).", "relaxations with a learned potential, and not DFT (78 atoms): 29 s on one shared H100.", "rev-vdW-DF2 relaxation of a slab, 6 runs (72 to 78 atoms): 37 to 297 s each on 16 vCPUs (AMD EPYC, Intel Xeon).", "rev-vdW-DF2 single point on a slab, with a search for lower electronic states, 3 runs (72 to 78 atoms): 23 to 376 s each on 16 vCPUs (AMD EPYC).", "r²SCAN+rVV10 single point on a slab, with a search for lower electronic states, 2 runs (72 to 78 atoms): 120 to 304 s each on 16 vCPUs (AMD EPYC, Intel Xeon).", "optB88-vdW single point on a slab, with a search for lower electronic states, 2 runs (72 to 78 atoms): 48 to 60 s each on 16 vCPUs (AMD EPYC).", "RPBE single point on a slab, with a search for lower electronic states, 2 runs (72 to 78 atoms): 37 to 87 s each on 16 vCPUs (AMD EPYC).", "rev-vdW-DF2 force constants of an adsorbate by finite differences in the DFT code (78 atoms): 678 s on 16 vCPUs (AMD EPYC)."]}